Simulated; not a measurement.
{"formula": "BaMgSiS4", "space_group": "P2_1/m", "property": "dielectric response", "method": {"name": "r²SCAN perturbation theory, at 0 K", "program": "dft", "known_error": "In our tests against measurements, in r²SCAN, electronic permittivities of main-group and closed-shell compounds were typically 4% too high (65 crystals), and static ones under 20 were 4% off (85, mostly measured at room temperature)."}, "notes": ["The indices and the reflectance, at normal incidence, hold well below the gap and above the vibrations, and the polarisability is by Clausius and Mossotti's relation. A single permittivity is a mean over directions, and the single index and the reflectance follow from the mean electronic permittivity. The principal indices are listed lowest first, and the birefringence is their spread.", "Tensors have x along a and y in the plane of a and b, and a Born tensor is that of the atom at its site's listed position, with a row for each direction of the field. An element's sites are numbered in the structure's order.", "The listed frequencies are harmonic, at Γ and transverse, with each degenerate set given once. Stability away from Γ wasn't calculated.", "The remaining notes are on the crystal's structure and ground state.", "The gap in r²SCAN is typically 20 to 30% too narrow, by our tests."], "structure": {"cell": {"a": 6.072, "b": 6.831, "c": 8.38, "beta": 106.27}, "sites": [["Ba", "2e", 0.2471, 0.25, 0.067], ["Mg", "2e", 0.1663, 0.25, 0.5163], ["Si", "2e", 0.7777, 0.25, 0.684], ["S", "2e", 0.5357, 0.25, 0.4515], ["S", "2e", 0.6594, 0.25, 0.8971], ["S", "4f", 0.0191, 0.0123, 0.7105]], "relaxed_in": "r²SCAN", "starting_structure": "a calculated one from the Alexandria database"}, "values": {"static_permittivity": 14.4, "electronic_permittivity": 4.56, "ionic_permittivity": 9.84, "refractive_index": 2.14, "principal_refractive_indices": [2.109, 2.133, 2.166], "birefringence": 0.057, "reflectance_below_the_gap": 0.131, "electronic_polarisability_Å3_per_formula_unit": 21.6, "static_permittivity_tensor": [[9.86, 0, 0.64], [0, 21.7, 0], [0.64, 0, 11.6]], "electronic_permittivity_tensor": [[4.45, 0, -0.02], [0, 4.55, 0], [-0.02, 0, 4.69]], "born_charges_e": [{"site": "Ba", "mean": 2.84, "tensor": [[2.53, 0, 0.21], [0, 2.67, 0], [-0.1, 0, 3.33]]}, {"site": "Mg", "mean": 2.25, "tensor": [[2.44, 0, -0.67], [0, 2.35, 0], [-0.1, 0, 1.98]]}, {"site": "Si", "mean": 2.6, "tensor": [[2.53, 0, 0.26], [0, 2.35, 0], [0.06, 0, 2.91]]}, {"site": "S1", "mean": -1.85, "tensor": [[-1.95, 0, -0.73], [0, -1.11, 0], [-0.76, 0, -2.5]]}, {"site": "S2", "mean": -2.0, "tensor": [[-2.15, 0, 0.58], [0, -1.65, 0], [0.71, 0, -2.19]]}, {"site": "S3", "mean": -1.92, "tensor": [[-1.7, 0.16, 0.18], [0.2, -2.3, -0.12], [0.1, -0.09, -1.77]]}], "infrared_active_frequencies_cm-1": [50, 71, 77, 100, 104, 123, 172, 197, 210, 217, 229, 258, 299, 333, 409, 464, 537, 575], "permittivity_that_each_adds": [4.2, 0.24, 0.1, 0.43, 1.72, 0.96, 0.11, 0.5, 0.22, 0.07, 0.16, 0.07, 0.17, 0.33, 0.01, 0.21, 0.13, 0.2], "other_optical_frequencies_cm-1": [68, 70, 79, 95, 96, 118, 130, 151, 159, 168, 185, 204, 227, 255, 272, 291, 332, 408, 472, 526, 575], "highest_polar_longitudinal_frequency_cm-1": 614}, "ground_state": {"method": "r²SCAN", "program": "dft", "energy_above_hull_meV_per_atom": 78, "magnetic_order": "none"}, "notes_on_the_results": {"notes": ["Of the 9.84 that the ions add to the mean permittivity, 4.20 comes from the vibration at 50 cm⁻¹ (kinetic energy 74% S and 23% Ba), 1.72 from that at 104 cm⁻¹ (61% S and 32% Ba) and 0.96 from that at 123 cm⁻¹ (45% S and 44% Ba). The polar vibrations' mean frequency, weighted by what each adds and taken over inverse squares, is 70 cm⁻¹.", "The lowest optical vibration's kinetic energy is 74% S and 23% Ba, and the highest one's 65% Si and 34% S.", "The structure's symmetry forbids piezoelectricity."]}, "run_times": {"this_property": ["r²SCAN DFPT Γ-point phonons, permittivity and Born charges with their ground state (14 atoms, 30 k-points, further k-points of its own for the field's response): 48 s on 16 vCPUs (Intel Xeon).", "r²SCAN DFPT Γ-point phonons with their ground state (14 atoms, 120 k-points): 71 s on 16 vCPUs (Intel Xeon).", "Together these used 32 vCPU-minutes."]}}